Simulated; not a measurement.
{"formula": "SiH2Cl6", "space_group": "C2/c", "property": "relaxed structure and formation energy", "method": {"name": "r²SCAN+rVV10", "program": "dft", "known_error": "On molecular and organic crystals with hydrogen in our tests, none with a Hubbard U, it put 14 formation energies 0.1 eV per atom below their measured enthalpies, and made volumes 5% too small, on average. Its competing phases and elements may have used any of our builds. Put on one zero, their energies agreed within 0.13 meV per atom in nine of ten, but about one magnetic run in fifty ended in another state."}, "notes": ["The hull is built from a list of measured and predicted phases of these elements, in the same method. Most of those were relaxed by a learned potential and then loosely by DFT, which in a few left the potential's cell as it was.", "The formation energy leaves out zero-point energy, which matters with so much hydrogen.", "The cohesive energy is relative to free atoms, and not to free molecules.", "A label such as Cl1 counts that element's sites, in the structure's order.", "The formation energy is relative to diamond Si, H₂ molecules and Cl₂ molecules.", "Our list of phases has no other structure of this formula, so none was compared.", "In a crystal of molecules, the gap in r²SCAN+rVV10 was typically 35 to 45% narrower than by G₀W₀ in our tests."], "structure": {"cell": {"a": 11.944, "b": 15.023, "c": 5.279, "beta": 116.77}, "sites": [["Si", "4e", 0, 0.1761, 0.25], ["H", "8f", 0.143, 0.4799, 0.289], ["Cl", "8f", 0.1088, 0.0978, 0.1394], ["Cl", "8f", 0.1106, 0.2533, 0.5825], ["Cl", "8f", 0.1416, 0.4239, 0.0979]], "relaxed_in": "r²SCAN+rVV10", "before_relaxation": {"source": "a calculated one from the Alexandria database", "space_group": "C2/c", "cell": {"a": 13.374, "b": 16.829, "c": 5.562, "beta": 113.79}, "sites": [["Si", "4e", 0, 0.1812, 0.25], ["H", "8f", 0.1527, 0.4823, 0.2663], ["Cl", "8f", 0.0947, 0.1108, 0.1293], ["Cl", "8f", 0.0975, 0.2509, 0.5519], ["Cl", "8f", 0.1531, 0.4339, 0.0822]]}}, "values": {"formation_energy_eV_per_atom": -1.107, "energy_above_hull_meV_per_atom": 8, "cohesive_energy_eV_per_atom": 3.04, "band_gap_eV": 6.12, "gap_is_direct": false, "least_direct_gap_eV": 6.15, "density_g_per_cm3": 1.91, "volume_Å3_per_atom": 23.49, "magnetic_order": "none", "dimensions_of_bonding": 0, "is_polar": false, "nearest_neighbours_Å": {"H–Cl": 1.31, "Si–Cl": 2.02}, "neighbours": {"Si": "4 Cl at 2.02 Å [SiCl₄ tetrahedron]", "H": "1 Cl at 1.31 Å, facing 1 Cl at 2.19 Å (Cl–H···Cl 178°)", "Cl1": "1 Si at 2.02 Å", "Cl2": "1 Si at 2.02 Å", "Cl3": "1 H at 1.31 Å"}, "lowest_mixture_of_other_formulas": [{"formula": "SiCl4", "space_group": "P2_1/c", "share_of_atoms": 0.556, "formation_energy_eV_per_atom": -1.5, "structure_is_from": "the Materials Project"}, {"formula": "HCl", "space_group": "Cmc2_1", "share_of_atoms": 0.444, "formation_energy_eV_per_atom": -0.632, "structure_is_from": "the Materials Project"}], "energy_above_that_mixture_meV_per_atom": 8}, "notes_on_the_results": {"notes": ["DFT reaches this structure both by itself and after a learned potential has taken the relaxation's first steps. No distortion of lower symmetry was looked for, except any that an order of spins or orbitals brings, so the crystal may be unstable against one.", "The strongest bonds, judged by their lengths, form separate SiCl₄ and HCl groups, and the shortest contact between those is H–Cl at 2.19 Å. That joins two of one kind of part, and not parts of different kinds. Between atoms other than H it is Cl–Cl at 3.49 Å.", "No moments survive from a start with parallel spins.", "The band gap is indirect, from a point near k = (0.33, 0, −0.46) to Γ. The least direct gap lies at Γ. Here k is in the reciprocal axes of the conventional cell."]}, "run_times": {"relaxation_and_ground_state": ["The learned potential PET-MAD, first guess at the structure, which DFT may not use (18 atoms): 14 s on 4 vCPUs (AMD EPYC).", "r²SCAN+rVV10 single point, 2 runs (18 atoms, 24 k-points, spin-polarised): 6 to 10 s each on 16 vCPUs (Intel Xeon).", "r²SCAN+rVV10 relaxation, 4 runs (18 atoms): from 6 s (16 k-points, 2 steps) to 17 s (96 k-points, 2 steps) on 16 vCPUs (Intel Xeon), summing to 40 s.", "r²SCAN+rVV10 single point with band energies, 3 runs (18 atoms, 36 k-points): from 7 s (bands at 11 k-points) to 17 s (bands at 81 k-points) on 16 vCPUs (Intel Xeon), summing to 33 s.", "Together these used 25 vCPU-minutes."]}}